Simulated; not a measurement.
{"formula": "LiCr2(PO4)3", "space_group": "Cc", "property": "electric field gradients and quadrupole couplings", "method": {"name": "r²SCAN+U (U = 1 eV on Cr)", "program": "dft", "known_error": "In our tests on 74 crystals, none a known magnet or with a U, 83 quadrupole couplings lay typically 10% from the measured ones, but small ones can be far off, and in four salts with nearly degenerate d orbitals Fe's Mössbauer splittings were mostly 1.6 to 3 times too large."}, "notes": ["The gradients are for atoms at rest. Vzz is the tensor's principal value of largest size. A coupling is the size of eQVzz/h, for the isotope's tabulated quadrupole moment Q (Stone, IAEA, INDC(NDS)-0833, 2021). A site's number counts its element's sites in the structure's order.", "The gradients are those of the magnetic state, whose order, uneven filling of the orbitals or slight distortion can give a site a gradient or an asymmetry that the structure's symmetry forbids. Where it makes a site's atoms differ, the largest is given. An NQR line leaves out the hyperfine field of that order, which would split it.", "The remaining notes are on the crystal's structure and ground state.", "r²SCAN+U can choose the wrong magnetic order, or give one to a crystal that really has none."], "caution": "The crystal's structure or ground state is in some doubt; see the notes after the results.", "structure": {"cell": {"a": 14.564, "b": 8.421, "c": 8.364, "beta": 125.46}, "sites": [["Li", "4a", -0.0057, 0.2392, 0.0026], ["Cr", "4a", 0.1277, 0.2502, 0.4211], ["Cr", "4a", 0.3492, 0.2503, 0.0846], ["P", "4a", 0.0947, 0.3949, 0.7543], ["P", "4a", 0.2377, 0.0385, 0.2487], ["P", "4a", 0.3841, 0.3942, 0.7555], ["O", "4a", 0.0036, 0.3205, 0.7686], ["O", "4a", 0.0816, 0.4231, 0.2447], ["O", "4a", 0.0833, 0.3473, 0.5688], ["O", "4a", 0.1483, 0.1452, 0.2346], ["O", "4a", 0.1739, 0.0609, 0.56], ["O", "4a", 0.2075, 0.3441, 0.9398], ["O", "4a", 0.2733, 0.3383, 0.5714], ["O", "4a", 0.3039, 0.0614, 0.9327], ["O", "4a", 0.3256, 0.1479, 0.2566], ["O", "4a", 0.3965, 0.3476, 0.9445], ["O", "4a", 0.3996, 0.4254, 0.2696], ["O", "4a", 0.4763, 0.3196, 0.7431]], "relaxed_in": "r²SCAN+U (U = 1 eV on Cr)", "starting_structure": "a calculated one from the Materials Project"}, "values": {"sites": {"Li": {"Vzz_1e21_V_per_m2": -0.01, "asymmetry": 0.79, "Vzz_axis": "at 35° to its shortest bond (to O)", "isotope": "7Li", "quadrupole_coupling_size_MHz": 0.01, "highest_NQR_line_MHz": 0.006}, "Cr1": {"Vzz_1e21_V_per_m2": -6.4, "asymmetry": 0.56, "isotope": "53Cr", "quadrupole_coupling_size_MHz": 23.2, "highest_NQR_line_MHz": 12.2}, "Cr2": {"Vzz_1e21_V_per_m2": -6.23, "asymmetry": 0.52, "isotope": "53Cr", "quadrupole_coupling_size_MHz": 22.6, "highest_NQR_line_MHz": 11.8}, "P1": {"Vzz_1e21_V_per_m2": 1.07, "asymmetry": 0.76}, "P2": {"Vzz_1e21_V_per_m2": -1.42, "asymmetry": 0.59}, "P3": {"Vzz_1e21_V_per_m2": 1.23, "asymmetry": 0.68}, "O1": {"Vzz_1e21_V_per_m2": 9.55, "asymmetry": 0.42, "isotope": "17O", "quadrupole_coupling_size_MHz": 5.91, "highest_NQR_line_MHz": 1.72}, "O2": {"Vzz_1e21_V_per_m2": 9.35, "asymmetry": 0.23, "isotope": "17O", "quadrupole_coupling_size_MHz": 5.79, "highest_NQR_line_MHz": 1.72}, "O3": {"Vzz_1e21_V_per_m2": 10.8, "asymmetry": 0.12, "isotope": "17O", "quadrupole_coupling_size_MHz": 6.69, "highest_NQR_line_MHz": 2.0}, "O4": {"Vzz_1e21_V_per_m2": 9.55, "asymmetry": 0.43, "isotope": "17O", "quadrupole_coupling_size_MHz": 5.91, "highest_NQR_line_MHz": 1.71}, "O5": {"Vzz_1e21_V_per_m2": 10.0, "asymmetry": 0.4, "isotope": "17O", "quadrupole_coupling_size_MHz": 6.22, "highest_NQR_line_MHz": 1.81}, "O6": {"Vzz_1e21_V_per_m2": 10.4, "asymmetry": 0.26, "isotope": "17O", "quadrupole_coupling_size_MHz": 6.47, "highest_NQR_line_MHz": 1.91}, "O7": {"Vzz_1e21_V_per_m2": 10.8, "asymmetry": 0.13, "isotope": "17O", "quadrupole_coupling_size_MHz": 6.66, "highest_NQR_line_MHz": 1.99}, "O8": {"Vzz_1e21_V_per_m2": 10.9, "asymmetry": 0.05, "isotope": "17O", "quadrupole_coupling_size_MHz": 6.77, "highest_NQR_line_MHz": 2.03}, "O9": {"Vzz_1e21_V_per_m2": 9.21, "asymmetry": 0.06, "isotope": "17O", "quadrupole_coupling_size_MHz": 5.7, "highest_NQR_line_MHz": 1.71}, "O10": {"Vzz_1e21_V_per_m2": 10.1, "asymmetry": 0.34, "isotope": "17O", "quadrupole_coupling_size_MHz": 6.26, "highest_NQR_line_MHz": 1.84}, "O11": {"Vzz_1e21_V_per_m2": 9.67, "asymmetry": 0.43, "isotope": "17O", "quadrupole_coupling_size_MHz": 5.98, "highest_NQR_line_MHz": 1.74}, "O12": {"Vzz_1e21_V_per_m2": 9.56, "asymmetry": 0.31, "isotope": "17O", "quadrupole_coupling_size_MHz": 5.92, "highest_NQR_line_MHz": 1.74}}}, "ground_state": {"method": "r²SCAN+U", "program": "dft", "energy_above_hull_meV_per_atom": 41, "magnetic_order": "ferromagnetic"}, "notes_on_the_results": {"notes": ["The remaining notes are on the crystal's structure and ground state.", "The electrons with a U may settle in several states, and this is the lowest that a search found in this cell.", "In our tests on oxides of tetravalent or pentavalent Cr, so narrow a gap in r²SCAN with a U was typically a quarter of HSE06's. So it may be several times too narrow, though the only one that we could set against measurement was too wide."]}, "run_times": {"this_property": ["r²SCAN+U single point with electric field gradients (36 atoms, 128 k-points, spin-polarised): 2.0 min on 16 vCPUs (Intel Xeon)."]}}